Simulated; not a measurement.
{"formula": "AgBi2Se4", "space_group": "C2/m", "property": "relaxed structure and formation energy", "method": {"name": "r²SCAN+rVV10", "program": "dft"}, "notes": ["A learned potential took the relaxation's first steps, and DFT finished it. No distortion of lower symmetry was looked for, except any that an order of spins or orbitals brings, so the crystal may be unstable against one.", "The values with spin–orbit coupling rest on a further run, with no atom moved. All the others leave it out. In our tests on four compounds of Pb, formation energies lay 0.12 eV per atom below measured enthalpies on average without the coupling, and 0.03 below with it.", "The hull is built from a list of measured and predicted phases of these elements, in the same method. Most of those were relaxed by a learned potential and then loosely by DFT, which in a few left the potential's cell as it was.", "In our tests the cohesive energies of 22 transition metals missed by 0.4 eV per atom on average, and a compound carries its elements' errors in proportion.", "Without spin–orbit coupling, which lowers free atoms of Tl, Pb, Bi and Po, the cohesive energy is too high.", "The states at the Fermi level are averaged over about 0.1 eV.", "A label such as Se1 counts that element's sites, in the structure's order.", "The formation energy is relative to fcc Ag, rhombohedral Bi and trigonal Se.", "Our list of phases has no other structure of this formula, so none was compared."], "structure": {"cell": {"a": 14.547, "b": 4.01, "c": 7.127, "beta": 113.4}, "sites": [["Ag", "2a", 0, 0, 0], ["Bi", "4i", 0.2655, 0, 0.2731], ["Se", "4i", 0.1175, 0, 0.4623], ["Se", "4i", 0.3843, 0, 0.0252]], "relaxed_in": "r²SCAN+rVV10", "before_relaxation": {"source": "a calculated one from the Alexandria database", "space_group": "C2/m", "cell": {"a": 14.695, "b": 4.037, "c": 7.329, "beta": 110.21}, "sites": [["Ag", "2a", 0, 0, 0], ["Bi", "4i", 0.2633, 0, 0.2732], ["Se", "4i", 0.1231, 0, 0.4795], ["Se", "4i", 0.3826, 0, 0.0115]]}}, "values": {"formation_energy_eV_per_atom": -0.276, "energy_above_hull_meV_per_atom": 71, "cohesive_energy_eV_per_atom": 3.0, "band_gap_eV": 0.0, "states_at_fermi_level_per_eV_per_atom": 0.67, "unenhanced_sommerfeld_coefficient_mJ_per_K2_per_mol_of_atoms": 1.59, "density_g_per_cm3": 7.33, "volume_Å3_per_atom": 27.25, "magnetic_order": "none", "formation_energy_with_spin_orbit_eV_per_atom": -0.203, "band_gap_with_spin_orbit_eV": 0.0, "states_at_fermi_level_with_spin_orbit_per_eV_per_atom": 0.67, "dimensions_of_bonding": 3, "is_polar": false, "nearest_neighbours_Å": {"Ag–Se": 2.67, "Bi–Se": 2.81}, "neighbours": {"Ag": "6 Se (4 at 2.67 and 2 at 3.05 Å) [AgSe₆ octahedron, uneven bonds, angles 83 to 97°]", "Bi": "6 Se at 2.81 to 3.10 Å [BiSe₆ octahedron, uneven bonds, angles 81 to 94°]", "Se1": "3 Bi (2 at 2.81 and 1 at 2.96 Å) and 1 Ag at 3.05 Å", "Se2": "2 Ag at 2.67 Å and 3 Bi (1 at 2.92 and 2 at 3.10 Å)"}, "shortest_distances_of_other_pairs_Å": {"Ag–Bi": 3.57, "Bi–Bi": 3.98}, "lowest_mixture_of_other_formulas": [{"formula": "Bi2Se3", "space_group": "R-3m", "share_of_atoms": 0.476, "formation_energy_eV_per_atom": -0.439, "structure_is_from": "the Materials Project"}, {"formula": "AgBiSe2", "space_group": "R-3m", "share_of_atoms": 0.381, "formation_energy_eV_per_atom": -0.33, "structure_is_from": "the Materials Project"}, {"formula": "AgSe2", "space_group": "Pa-3", "share_of_atoms": 0.143, "formation_energy_eV_per_atom": -0.088, "structure_is_by_analogy": true}], "energy_above_that_mixture_meV_per_atom": 71}, "notes_on_the_results": {"notes": ["Through its 6 Se, Ag shares faces with 2 Bi, edges with 2 Ag, and corners with 12 Bi. Through its 6 Se, Bi shares a face with 1 Ag, edges with 6 Bi, and corners with 6 Ag.", "No lower state came from starting with parallel or opposed spins."], "on_the_method": {"known_error": "On compounds with a large volume per atom in our tests, it missed measured formation enthalpies by 0.06 eV per atom and volumes by 1.7% on average. Its competing phases and elements may have used any of our builds. Put on one zero, their energies agreed within 0.13 meV per atom in nine of ten, but about one magnetic run in fifty ended in another state."}}, "run_times": {"relaxation_and_ground_state": ["The learned potential PET-MAD, first guess at the structure, which DFT may not use (7 atoms): 14 s on 4 vCPUs (AMD EPYC).", "r²SCAN+rVV10 single point, 5 runs (7 atoms): from 13 s (200 k-points, light settings) to 17 s (60 k-points, spin-polarised) on 4 vCPUs (AMD EPYC), summing to 71 s.", "r²SCAN+rVV10 single point, 8 runs: from 7 s (14 atoms, 100 k-points, spin-polarised, light settings) to 17 s (14 atoms, 120 k-points, spin-polarised, light settings) on 16 vCPUs (AMD EPYC), summing to 89 s.", "r²SCAN+rVV10 relaxation, 3 runs (7 atoms): from 19 s (243 k-points, 8 steps) to 34 s (200 k-points, spin-polarised, 9 steps) on 16 vCPUs (AMD EPYC), summing to 73 s.", "r²SCAN+rVV10 single point with band energies (7 atoms, 240 k-points, bands at 314 k-points): 14 s on 16 vCPUs (AMD EPYC).", "r²SCAN+rVV10 single point with density of states (7 atoms, 108 k-points, 864-point k-mesh for the density of states): 10 s on 16 vCPUs (AMD EPYC).", "r²SCAN+rVV10+SOC single point with density of states (7 atoms, 108 k-points, 864-point k-mesh for the density of states): 36 s on 16 vCPUs (Intel Xeon).", "Together these used 65 vCPU-minutes."]}}